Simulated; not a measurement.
{"formula": "LaHfB4", "space_group": "P6/mmm", "property": "Bader charges", "method": {"name": "r²SCAN, with Bader's analysis of the density", "program": "our DFT code", "known_error": "In our tests on over 100 crystals, our DFT code's and VASP's mean charges of an element differed by 0.01 e in the median, and by about 0.3 e at most, in perchlorates, where our DFT code's match a calculation with all the electrons."}, "notes": ["A Bader charge is not an oxidation state: in a salt it's usually smaller, and in an alloy it also counts how the atoms share the space.", "Our own script averages the atoms' charges, and gives any maximum of the density on a bond between two like atoms of a non-metal or metalloid to those atoms.", "Electrons between the atoms, as in an electride, count as an atom's unless the density has a maximum there.", "The values leave out spin–orbit coupling."], "structure": {"cell": {"a": 3.2, "c": 7.937}, "sites": [["La", "1a", 0, 0, 0], ["Hf", "1b", 0, 0, 0.5], ["B", "4h", "1/3", "2/3", 0.2867]], "relaxed_in": "r²SCAN", "starting_structure": "a calculated one from the Open Quantum Materials Database"}, "values": {"mean_charges_e": {"La": 1.1, "Hf": 1.83, "B": -0.73}, "mean_basin_volumes_Å3": {"La": 19.2, "Hf": 11.3, "B": 10.0}}, "ground_state": {"method": "r²SCAN", "program": "our DFT code", "energy_above_hull_meV_per_atom": 91, "magnetic_order": "none"}, "run_times": {"this_property": ["Our DFT code, r²SCAN single point with Bader charges (6 atoms, 1,575 k-points): 16 s on 4 vCPUs (Intel Xeon)."]}}